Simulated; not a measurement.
{"series": "Ti(CH2)(CH3)Cp2* (Cp is cyclopentadienyl, C5H5), on the clean faces of conductors", "what_changes": "the face", "about": "These values are gathered from the members' own records, and the series may have further members that aren't given here. A pair of members is compared in the methods that have both. The methods disagree on it if two put it in opposite orders, each by more than any stated margin, and it's otherwise too close to tell if one is within that margin. Signs are counted likewise. A percentage is null where the mean size is within the margin. Agreement between methods doesn't show that they're right.", "quantities": [{"quantity": "the energy of Ti(solid) + 12 CH4(g) → Ti(CH2)(CH3)Cp2* + 16.5 H2(g), in eV", "methods_and_checks": ["Plane-wave PAW DFT. rev-vdW-DF2 made the structures and vibrations, from starts that learned potentials proposed, and r²SCAN+rVV10, optB88-vdW and RPBE are single points on those structures. optB88-vdW is close kin to rev-vdW-DF2, so their agreement shows little, and RPBE has no dispersion, so it binds large fragments too weakly. A star marks what is adsorbed. Each fragment is alone in its cell on a clean face, where a film that grows is crowded and rough. Energies are electronic, with no zero-point energy unless they say so. Against 9 binding energies of H, O and small molecules on Ru, Rh and Ir, derived from measurements, the mean absolute error was 0.33 eV (29% of the mean size) in rev-vdW-DF2, 0.49 (43%) in r²SCAN+rVV10, 0.33 (29%) in optB88-vdW and 0.29 (25%) in RPBE. In rev-vdW-DF2, all of them were too strong. RPBE's error is mostly that of NH₃ and two alkanes, which it binds too weakly or not at all. In rev-vdW-DF2, 7 differences between them of over 0.2 eV (0.61 on average) were 25% off, and 100% had the right sign. So rev-vdW-DF2 missed our pass mark (0.2 eV and 25%, with differences under 50% off and 85% right in sign). Trends between faces are barely tested. No measured case had a halogen, a precursor or a large ligand, or was on Mo or a compound. In all 26 whole reactions that were checked against tabulated enthalpies (of metal halides, carbonyls and RuO₄), all four methods put the way from the gaseous precursor to the film too far uphill, by a mean 1.6 to 1.9 eV a molecule (47% to 57% of the mean size). Their spread doesn't show this error, and how it's shared among the steps is unknown."], "members": [{"member": "Al₃Ti(110)", "rev-vdW-DF2": 10.73, "r²SCAN+rVV10": 12.0, "optB88-vdW": 10.49, "RPBE": 13.95}, {"member": "C49-TiSi₂(021)", "rev-vdW-DF2": 10.15, "r²SCAN+rVV10": 11.35, "optB88-vdW": 9.9, "RPBE": 13.45}, {"member": "C54-TiSi₂(111)", "rev-vdW-DF2": 10.5, "r²SCAN+rVV10": 11.75, "optB88-vdW": 10.26, "RPBE": 13.66}, {"member": "C54-TiSi₂(131)", "note": "It has a ring that lies on the slab, and holds its Ti by only one carbon, so it's well on the way to splitting.", "rev-vdW-DF2": 9.69, "r²SCAN+rVV10": 11.02, "optB88-vdW": 9.64, "RPBE": 14.08}, {"member": "TiN(100)", "r²SCAN+rVV10": 12.34, "optB88-vdW": 10.9, "RPBE": 14.46}, {"member": "TiSi(210)", "rev-vdW-DF2": 10.16, "r²SCAN+rVV10": 11.48, "optB88-vdW": 10.0, "RPBE": 13.94}, {"member": "Ti₅Si₃(0001)", "note": "It has no spin in r²SCAN+rVV10, which would make the slab a stronger magnet. Its energy includes rev-vdW-DF2's change with spin less the clean slab's, of -0.01 eV. It had the program's warning on its electronic state: unconfirmed state. It is 0.59 eV higher in rev-vdW-DF2 in the lowest pose found with no bond past the usual limit. It has a ring that lies on the slab, and holds its Ti by only one carbon, so it's well on the way to splitting.", "rev-vdW-DF2": 9.0, "r²SCAN+rVV10": 10.39, "optB88-vdW": 9.13, "RPBE": 13.71}]}]}